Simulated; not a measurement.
{"formula": "Ge8Se7S", "space_group": "P-1", "property": "point defect", "of": {"defect": "N on Se's site", "site": ["Se", "2i", 0.3936, 0.4076, 0.6505]}, "method": {"name": "HSE06 supercell at one k-point, with the atoms relaxed from where r²SCAN+rVV10 left them after a search in PBEsol, and corrected for its size, with r²SCAN+rVV10's changes of energy in a larger supercell of 192 atoms", "program": "VASP 6.6.1, with our DFT code for the band gap and the permittivities, and pydefect 0.10.1 for the correction", "known_error": "Only two deep acceptors' levels were checked, which were 0.06 and 0.13 eV deeper than measured; it binds localised holes less deeply than our study in r²SCAN, by up to 2 eV in the widest gaps; those tests had no larger supercell and no relaxation in the hybrid."}, "notes": ["Only the nearest neighbours are listed, so longer bonds may be left out. An element's sites are numbered in the order in which the structure lists them."], "caution": "Some of these results are doubtful; see the notes after them.", "structure": {"cell": {"a": 8.805, "b": 8.805, "c": 11.539, "alpha": 73.81, "beta": 73.65, "gamma": 62.17}, "sites": [["Ge", "2i", 0.088, 0.2162, 0.1227], ["Ge", "2i", 0.0898, 0.4721, 0.6256], ["Ge", "2i", 0.1533, 0.0244, 0.8768], ["Ge", "2i", 0.1587, 0.7781, 0.3762], ["Ge", "2i", 0.3332, 0.7267, 0.6297], ["Ge", "2i", 0.3495, 0.4641, 0.1214], ["Ge", "2i", 0.4004, 0.2845, 0.8785], ["Ge", "2i", 0.409, 0.0274, 0.3754], ["Se", "2i", 0.0305, 0.5211, 0.1459], ["Se", "2i", 0.1023, 0.0964, 0.3512], ["Se", "2i", 0.1471, 0.1537, 0.6481], ["Se", "2i", 0.2808, 0.7701, 0.1469], ["Se", "2i", 0.358, 0.3437, 0.3496], ["Se", "2i", 0.3936, 0.4076, 0.6505], ["Se", "2i", 0.4698, 0.9778, 0.8529], ["S", "2i", 0.2156, 0.7361, 0.8467]], "relaxed_in": "r²SCAN+rVV10", "starting_structure": "an ordered model of a disordered alloy, made by putting other elements into a structure from the Materials Project or the Crystallography Open Database and relaxing it with the learned potential PET-OMat"}, "values": {"host_band_gap_eV": 1.42, "stable_charges": [0, -1], "further_charges_may_be_stable": true, "transition_levels": [{"charges": "0/-1", "above_valence_band_eV": 0.08, "below_conduction_band_eV": 1.34}]}, "ground_state": {"method": "r²SCAN+rVV10", "program": "our DFT code", "energy_above_hull_meV_per_atom": 30, "magnetic_order": "none"}, "notes_on_the_results": {"notes": ["Charges from +1 to −1 were calculated, in a supercell of 96 atoms whose images lie 12.4 Å apart. There, at one mean-value k-point, away from Γ, VASP relaxed 53 defect structures with PBEsol, and then, with r²SCAN+rVV10, the best at each charge that the defect held. A relaxation stops, often at its first step in the second functional, once it is predicted to gain under 4 meV more in the first or 8 meV in the second, and that gain is counted. One that runs out of steps may have up to 50 meV left. The size correction (after Kumagai and Oba) uses a static permittivity of 17 to 22 by axis. Each of three sites of Se had its own search through the charges. The numbers here are for the site Se6, on which the defect costs least in r²SCAN+rVV10, to within 0.05 eV, at a charge of 0. Of the seven sites that Se has, only three were calculated.", "VASP then relaxed the perfect cell and four of the defect's structures in HSE06, on the same lattice but without dispersion forces. The perfect cell's atoms moved by up to 0.02 Å, which gained 0.02 eV, and the defect's structures were given the same moves beforehand. The valence-band top is the perfect cell's highest level, moved by r²SCAN's step from its k-point to the true top. The gap of 1.42 eV is HSE06's by our DFT code on r²SCAN's structure, plus the 0.01 eV by which relaxing widened it at the cell's k-point.", "With r²SCAN+rVV10, VASP also relaxed the states that are stable or nearly so in a larger supercell, of 192 atoms whose images lie 16.4 Å apart, and corrected them likewise. That changed their energies by −0.01 eV at +1, +0.01 eV at 0 and −0.02 eV at −1. HSE06 wasn't run in that cell, and its energies at those charges are given the same changes.", "As the Fermi level rises through the gap, the defect's charge goes from 0 to −1. (0/−1) lies 0.08 eV above the valence-band top and 1.34 eV below the conduction-band bottom. No positive state was found to be stable in the gap (but no starting structure put a second hole into the first one's distortion).", "Counting from the valence-band top, the study from r²SCAN+rVV10's energies, in HSE06's gap of 1.41 eV on r²SCAN's structure, has (0/−1) at 0.15 eV. That study's energy at a charge of 0 isn't plain r²SCAN's, whose self-interaction tends to spread a carrier. The trapped hole's energy is taken from its orbital, as calculated in the same structure without that carrier.", "At a charge of −1, it has 3 Ge at 1.92 Å, where Se had 3 Ge at 2.55 Å, and lies 0.5 Å off the site. At a charge of 0, with one unpaired electron and 36% of the atoms' spin on one Ge and one N, it has 3 Ge at 1.89 to 1.95 Å, where Se had 3 Ge at 2.55 Å, and lies 0.6 Å off the site.", "The defect's own relaxation in HSE06 gained 0.02 eV at +1, 0.01 eV at 0 and 0.02 eV at −1.", "At a charge of +1 at least one starting structure didn't settle, or rearranged the whole cell, and is left out.", "The levels on the other sites are only for information, and are from r²SCAN+rVV10's energies in the first supercell, counted from HSE06's valence-band top. On Se1 it costs 0.03 eV more in mid-gap, and has (0/−1) at 0.19 eV. On Se2 it costs 0.03 eV more in mid-gap, and has (0/−1) at 0.17 eV.", "The remaining notes are on the crystal's structure and ground state.", "At its size, the gap in r²SCAN+rVV10 is typically 20 to 40% too narrow, by our tests, and can be under half the real one."]}, "run_times": {"this_property": ["Our DFT code, r²SCAN single point, 2 runs (32 atoms): 56 s (18 k-points) and 95 s (60 k-points) on 4 vCPUs (Intel Xeon).", "Our DFT code, r²SCAN single point with band energies (32 atoms, 18 k-points, bands at 68 k-points): 4 s on one H100 GPU.", "Our DFT code, r²SCAN single point with band energies, 2 runs (32 atoms): 54 s (32 k-points, bands at 4 k-points) and 77 s (18 k-points, bands at 52 k-points) on 4 vCPUs (Intel Xeon 6975P-C).", "Our DFT code, HSE06 single point with band energies (32 atoms, 12 k-points, bands at 9 k-points): 14 min on 32 vCPUs (Intel Xeon).", "Our DFT code, r²SCAN DFPT Γ-point phonons, permittivity and Born charges with their ground state (32 atoms, 48 k-points, 100-point k-mesh for the density and further k-points of its own for the field's response): 9.6 min on 32 vCPUs (AMD EPYC).", "pydefect, finite-size charge corrections, 73 runs: 2 to 4 s each on 4 vCPUs, summing to 3.2 min.", "Its runs, timed or not, include those on the perfect crystal, and the semilocal search for the defect's structures."]}}